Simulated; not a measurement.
{"formula": "AgMg2InSe4", "space_group": "I-42m", "property": "self-trapping of a carrier as a small polaron", "of": {"carrier": "electron"}, "method": {"name": "r²SCAN+rVV10 supercell at one k-point, searched from several distortions in PBEsol, with the carrier's self-interaction avoided by taking its energy from an orbital of the distorted, neutral cell and its forces from a run with a twentieth of it, and corrected for the cell's size", "program": "VASP 6.6.1, with our DFT code for the permittivities, and pydefect 0.10.1 for the correction", "known_error": "In 34 cases in oxides and halides, of which only three were free holes, it agreed with measurement on whether a carrier traps itself."}, "notes": ["A starting distortion around a single atom was calculated for In, and for no other element.", "The remaining notes are on the crystal's structure and ground state.", "r²SCAN+rVV10 puts Cu's and Ag's filled d levels too high, so such a compound's gap is typically 0.6 to 1.1 eV too narrow, and can close."], "structure": {"cell": {"a": 6.051, "c": 11.708}, "sites": [["Ag", "2a", 0, 0, 0], ["Mg", "4d", 0, 0.5, 0.25], ["In", "2b", 0, 0, 0.5], ["Se", "8i", 0.2457, 0.2457, 0.371]], "relaxed_in": "r²SCAN+rVV10", "starting_structure": "a calculated one from the Alexandria database"}, "values": {"trapping_energy_eV": 0.0}, "ground_state": {"method": "r²SCAN+rVV10", "program": "our DFT code", "energy_above_hull_meV_per_atom": 17, "magnetic_order": "none"}, "notes_on_the_results": {"notes": ["The supercell has 48 atoms, and its images lie 11.2 Å apart. In that cell, at one mean-value k-point, away from Γ, VASP relaxed one starting distortion with PBEsol, and then with r²SCAN+rVV10 the lowest that stayed localised. In r²SCAN+rVV10, at that k-point, the undistorted cell's lowest empty orbital is 58% on Se, 26% on In and 11% on Ag, counting only what lies within spheres about the atoms, which would miss much of it if it is s-like. The electron's level is the energy of the lowest empty orbital of the distorted, neutral cell.", "A localised electron is only metastable, and costs 0.70 eV more than a free one at the conduction-band bottom. So the trapping energy is given as 0. Its level lies 0.24 eV above that edge, and the distortion costs 0.46 eV.", "33% of its orbital is on one In, with 46% in all on four Se nearby. The In's 4 bonds to Se, of 2.59 Å, lengthen by 0.14 Å.", "These energies already include pydefect's correction for the cell's small size, mostly for the ions' polarisation beyond it. It lowers the electron's energy by 0.09 eV and deepens its level by 0.18 eV, but those parts depend on the supercell, and only the totals belong to the crystal. The correction uses a high-frequency permittivity of 5.5 to 5.6 by axis, and a static permittivity of 8.0 to 8.3 by axis."]}, "run_times": {"this_property": ["Our DFT code, r²SCAN single point, 2 runs (8 atoms): 8 s (75 k-points) and 13 s (200 k-points) on 4 vCPUs (AMD EPYC).", "Our DFT code, r²SCAN single point with band energies, 2 runs (8 atoms, 75 k-points): 8 s (bands at 3 k-points) and 15 s (bands at 49 k-points) on 4 vCPUs (AMD EPYC).", "Our DFT code, r²SCAN DFPT Γ-point phonons, permittivity and Born charges with their ground state (8 atoms, 75 k-points, further k-points of its own for the field's response): 42 s on 16 vCPUs (AMD EPYC).", "pydefect, finite-size charge corrections, 2 runs: 3 to 4 s each on 4 vCPUs (AMD EPYC)."]}}